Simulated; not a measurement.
{"formula": "LuMoO4Cl", "space_group": "P-1", "property": "Bader charges", "method": {"name": "r²SCAN, with Bader's analysis of the density", "program": "our DFT code", "known_error": "In our tests on over 100 crystals, our DFT code's and VASP's mean charges of an element differed by 0.01 e in the median, and by about 0.3 e at most, in perchlorates, where our DFT code's match a calculation with all the electrons."}, "notes": ["Sites are numbered by element in the order of the structure's list, and are given only where an element's atoms differ by 0.05 e or more.", "A Bader charge is not an oxidation state: in a salt it's usually smaller, and in an alloy it also counts how the atoms share the space.", "Our own script averages the atoms' charges, and gives any maximum of the density on a bond between two like atoms of a non-metal or metalloid to those atoms.", "The remaining notes are on the crystal's structure and ground state.", "In a wide-gap oxide of Ti, V, Nb, Ta, Mo or W, the gap in r²SCAN is typically 0 to 15% below the measured edge of absorption, by our tests."], "values": {"mean_charges_e": {"Lu": 2.28, "Mo": 2.78, "O": -1.08, "Cl": -0.74}, "charges_of_unlike_sites_e": {"O1": -1.06, "O2": -1.03, "O3": -1.05, "O4": -1.17}, "mean_basin_volumes_Å3": {"Lu": 12.1, "Mo": 10.8, "O": 15.8, "Cl": 29.8}}, "structure": {"cell": {"a": 5.879, "b": 6.468, "c": 6.848, "alpha": 73.78, "beta": 77.56, "gamma": 70.9}, "sites": [["Lu", "2i", 0.2414, 0.2, 0.3693], ["Mo", "2i", 0.3799, 0.3554, 0.7667], ["O", "2i", 0.0941, 0.5207, 0.6954], ["O", "2i", 0.3537, 0.2483, 0.0318], ["O", "2i", 0.4206, 0.4774, 0.3011], ["O", "2i", 0.4789, 0.1325, 0.6281], ["Cl", "2i", 0.007, 0.0282, 0.7297]], "relaxed_in": "r²SCAN", "starting_structure": "a calculated one from the Materials Project"}, "ground_state": {"method": "r²SCAN", "program": "our DFT code", "energy_above_hull_meV_per_atom": 0, "magnetic_order": "none"}, "run_times": {"this_property": ["Our DFT code, r²SCAN single point with Bader charges (14 atoms, 192 k-points): 25 s on 16 vCPUs (Intel Xeon)."]}}